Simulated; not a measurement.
{"formula": "Sr3TeS2", "space_group": "Immm", "property": "point defect", "of": {"defect": "Te vacancy"}, "method": {"name": "DD-RSH-CAM supercell at one k-point, with the atoms held where r²SCAN+rVV10 left them after a search in PBEsol, and corrected for its size", "program": "VASP 6.6.1, with our DFT code for the band gap and the permittivities, and pydefect 0.10.1 for the correction", "known_error": "Seven anion vacancies' levels were 0.2 eV from measured ones on average."}, "notes": ["Charges from +2 to 0 were calculated, in a supercell of 48 atoms whose images lie 10.8 Å apart. There, at one mean-value k-point, away from Γ, VASP relaxed six defect structures with PBEsol, and then, with r²SCAN+rVV10, the best at each charge that the defect held. A relaxation stops, often at its first step in the second functional, once it is predicted to gain under 4 meV more in the first or 8 meV in the second, and that gain is counted. One that runs out of steps may have up to 50 meV left. The size correction (after Kumagai and Oba) uses a static permittivity of 10.6 to 14.2 by axis.", "The remaining notes are on the crystal's structure and ground state.", "The gap in r²SCAN+rVV10 is typically 20 to 30% too narrow, by our tests.", "With spin–orbit coupling a gap in r²SCAN+rVV10 is usually too narrow, so it needn't be nearer the real one than the gap without."], "caution": "Some of these results are doubtful; see the notes after them.", "structure": {"cell": {"a": 4.384, "b": 6.296, "c": 13.246}, "sites": [["Sr", "2a", 0, 0, 0], ["Sr", "4i", 0, 0, 0.3176], ["Te", "2d", 0.5, 0, 0.5], ["S", "4j", 0.5, 0, 0.165]], "relaxed_in": "r²SCAN+rVV10", "starting_structure": "a calculated one from the Alexandria database"}, "values": {"host_band_gap_eV": 3.27, "stable_charges": [2, 1, 0], "further_charges_may_be_stable": true, "transition_levels": [{"charges": "+2/+1", "above_valence_band_eV": 1.48, "below_conduction_band_eV": 1.78}, {"charges": "+1/0", "above_valence_band_eV": 2.56, "below_conduction_band_eV": 0.71}]}, "ground_state": {"method": "r²SCAN+rVV10", "program": "our DFT code", "energy_above_hull_meV_per_atom": 55, "magnetic_order": "none"}, "notes_on_the_results": {"notes": ["VASP then ran DD-RSH-CAM on three of the defect's structures and on the perfect cell, with the atoms held. Those are the states that were stable in r²SCAN or might become so, and the hybrid hasn't tested any other charge. The valence-band top is the perfect cell's highest level, moved by r²SCAN's step from its k-point to the true top, and the gap of 3.3 eV is DD-RSH-CAM's by our DFT code. These values leave out spin–orbit coupling, which narrows the ground state's gap by 0.10 eV. DD-RSH-CAM's share of exact exchange falls from 100% at short range to 21% at long range, which is the inverse of the crystal's electronic permittivity, and is half way between at 0.4 Å.", "As the Fermi level rises through the gap, the defect's charge goes from +2 to +1, then 0. (+2/+1) lies 1.48 eV above the valence-band top and 1.78 eV below the conduction-band bottom. (+1/0) lies 2.56 eV above the valence-band top and 0.71 eV below the conduction-band bottom. No negative state was found to be stable in the gap.", "Counting from the valence-band top, the study from r²SCAN+rVV10's energies, in HSE06's gap of 2.6 eV, has (+2/+1) at 0.99 eV; (+1/0) at 2.17 eV. That puts (+2/+1) 1.66 eV and (+1/0) 0.47 eV below HSE06's conduction-band bottom.", "At a charge of +2, its 6 nearest Sr (at first 3.15 to 3.26 Å away) move about 0.1 Å outwards. At a charge of +1, with one unpaired electron and 72% of the atoms' spin on six Sr and two Te, its 6 nearest Sr (at first 3.15 to 3.26 Å away) move by under 0.05 Å on average. At a charge of 0, its 6 nearest Sr (at first 3.15 to 3.26 Å away) move about 0.1 Å inwards.", "No run was made at a negative charge, since the search stops where PBEsol shows no level of the defect's own for more electrons, so such a state isn't ruled out."]}, "run_times": {"this_property": ["Our DFT code, r²SCAN DFPT permittivity and Born charges with their ground state (6 atoms, 72 k-points, further k-points of its own for the field's response): 85 s on 4 vCPUs (Intel Xeon).", "Our DFT code, RPA@r²SCAN dielectric matrix at one q-point with its ground state (6 atoms, 4 k-points, 763 empty bands, 150 eV screening cutoff): 16 s on 16 vCPUs (Intel Xeon).", "Our DFT code, DD-RSH-CAM single point (6 atoms, 48 k-points): 31 s on 16 vCPUs (Intel Xeon).", "Our DFT code, DD-RSH-CAM's screened stand-in single point with band energies (6 atoms, 48 k-points, bands at 2 k-points): 60 s on 16 vCPUs (Intel Xeon).", "Our DFT code, r²SCAN single point, 2 runs (6 atoms): 6 s (48 k-points) and 10 s (192 k-points) on 4 vCPUs (AMD EPYC).", "Our DFT code, r²SCAN single point with band energies, 3 runs (6 atoms): from 8 s (48 k-points, bands at 24 k-points) to 13 s (48 k-points, bands at 78 k-points) on 4 vCPUs, summing to 31 s.", "Our DFT code, HSE06 single point with band energies (6 atoms, 48 k-points, bands at 2 k-points): 45 s on 16 vCPUs (Intel Xeon).", "Our DFT code, r²SCAN DFPT Γ-point phonons, permittivity and Born charges with their ground state (6 atoms, 72 k-points, further k-points of its own for the field's response): 37 s on 16 vCPUs (Intel Xeon).", "pydefect, finite-size charge corrections, 8 runs: 1 to 2 s each on 4 vCPUs, summing to 12 s.", "Its runs, timed or not, include those on the perfect crystal, and the semilocal search for the defect's structures."]}}